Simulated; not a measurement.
{"formula": "Rb3Ca2Br3Cl4", "space_group": "Immm", "property": "refractive index and optical absorption", "method": {"name": "r²SCAN+rVV10 by independent particles, moved to HSE06's gap, without excitons, local fields, phonons or spin–orbit coupling", "program": "dft", "known_error": "In our tests on 54 crystals with direct gaps over 1.2 eV, it missed the refractive index measured below the gap by 3% on average, while Abbe numbers were about a quarter too high, and absorption near the edge was often only half the measured."}, "notes": ["The onsets rest on HSE06's gap, which is too narrow in such halides, and leave out excitons, which lower a real edge and so take back part of that error. In our tests on five, that gap lay from 1.5 eV under the measured edge of absorption to 0.3 above it.", "The remaining notes are on the crystal's structure and ground state.", "The gap of a halide in r²SCAN+rVV10 is typically 25 to 35% too narrow, by our tests."], "caution": "Some of these results are doubtful; see the notes after them.", "structure": {"cell": {"a": 5.309, "b": 5.604, "c": 27.485}, "sites": [["Rb", "2a", 0, 0, 0], ["Rb", "4i", 0, 0, 0.1832], ["Ca", "4i", 0, 0, 0.3952], ["Br", "2c", 0.5, 0.5, 0], ["Br", "4j", 0.5, 0, 0.0968], ["Cl", "4i", 0, 0, 0.2987], ["Cl", "4j", 0.5, 0, 0.3972]], "relaxed_in": "r²SCAN+rVV10", "starting_structure": "a calculated one from the Alexandria database"}, "values": {"refractive_index_at_long_wavelengths": 1.63, "electronic_permittivity": 2.67, "refractive_index_at_589_nm": 1.66, "refractive_index_at_589_nm_by_polarisation": {"along a": 1.65, "along b": 1.66, "along c": 1.66}, "birefringence_at_long_wavelengths": 0.012, "birefringence_at_589_nm": 0.014, "abbe_number": 40, "onset_of_direct_absorption_at_1_per_μm_eV": 6.03, "onset_above_band_gap_eV": 0.35, "onset_of_direct_absorption_at_10_per_μm_eV": 6.76, "direct_absorption_at_589_nm_per_μm": 0, "efficiency_of_an_ideal_solar_cell_0.5_μm_thick_by_direct_absorption_percent": 0.0}, "ground_state": {"method": "r²SCAN+rVV10", "program": "dft", "energy_above_hull_meV_per_atom": 45, "magnetic_order": "none"}, "notes_on_the_results": {"notes": ["Every transition is moved up by 0.63 eV, which makes the least direct gap 5.91 eV, as in HSE06. The band gap in HSE06 is 5.69 eV, and without phonons nothing is absorbed between the two.", "The transition across r²SCAN+rVV10's least direct gap, at Γ, is allowed: its Kane energy 2|p|²/m is 1.60 eV, as a mean over polarisations (0.00 along a, 4.8 along b and 0.00 along c). Another strong transition lies only 0.13 eV higher, and isn't counted.", "Some polarisation reaches 1 per μm at 5.94 eV, and at 6.09 eV all of them do, a spread of 0.15 eV. By axis, it is first reached at 6.09 eV along a, 5.94 eV along b and 6.05 eV along c.", "Up to 13 eV, the mean ε₂, smoothed by 0.1 eV, has peaks of 3.3 at 7.9 eV, 3.6 at 8.9 eV and 3.3 at 9.9 eV.", "Spin–orbit coupling, which is left out, narrows the band gap by 0.05 eV, and may move the onsets by as much."]}, "run_times": {"this_property": ["HSE06 single point with band energies (12 atoms, 25 k-points, bands at 5 k-points): 23 s on 16 vCPUs (Intel Xeon).", "r²SCAN+rVV10 single point with independent-particle optics (12 atoms, 48 k-points, 24-point k-mesh for the optics, 129 bands, k·p interpolation between the k-points): 72 s on 4 vCPUs (Intel Xeon).", "r²SCAN+rVV10 single point with independent-particle optics (12 atoms, 48 k-points, 1 k-point for the optics, 48 empty bands): 44 s on 4 vCPUs (Intel Xeon).", "Together these used 14 vCPU-minutes."]}}